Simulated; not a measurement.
{"material": "amorphous Al₆₁Ti₁₇Zr₁₅Si₇ oxide", "family": "amorphous high-κ oxides", "design": {"base": "Al", "second": "Ti", "second_percent": 17, "third": "Si", "third_percent": 7, "fourth": "Zr", "fourth_percent": 15, "nitrogen": 0}, "nominal_atomic_percent": {"Al": 22.63, "O": 62.89, "Si": 2.6, "Ti": 6.31, "Zr": 5.57}, "method": "One cell of this glass, which learned potentials quenched from the melt and DFT then relaxed. One cell's values scatter about the glass's. Springs kept the hot anions from pairing. So fast a quench leaves more disorder than a real glass has, and the composition may really crystallise or unmix. VASP then calculated the cells in r²SCAN+rVV10 at one k-point, without spin. A cell counts as relaxed if no force is over 0.15 eV/Å. A learned potential proposes how the ions follow a strain or a field, and directions in which it slides are pinned. That can leave one cell's modulus a fifth too high. The moduli are Voigt's averages, an upper bound. Neighbours are counted within 1.32 times the cation's usual distance to its three nearest anions, and their means are over the cations. The mean bond length averages each kind of bond's median. The formation energy is from the elements' crystals and molecules, whose runs had their own cutoff and k-meshes, with no correction. The electrons' responses are plain r²SCAN's. The spectrum is of independent electrons on a finer mesh, with the empty bands raised by HSE06's shift. Tauc's line is fitted where α is 30,000 to 200,000 per cm, and no gap is given where it ends well below the cells' lowest transitions. The index is at 633 nm, from ε∞ in a finite field, with that spectrum's dispersion.", "check_against_measurements": {"summary": "Against measurements on dense films and bulk glasses of oxides and oxynitrides, this method's mean error, and its root-mean-square error in a change, were: density 1% low and 5% (45 cases); Young's modulus 18% low and 21% (29 cases); index 1% high and 3% (34 cases); dielectric constant κ 3% low and 37% (76 cases); Tauc gap 13% low and 23% (31 cases, and 1 with no value). Over amorphous materials of all sorts, they were 1% high and 2% for 50 bond lengths, and 1% high and 13% for 53 coordination numbers. No formation energy or thermal conductivity was compared.", "properties": {"density": {"bar": "met", "least_change_taken_as_resolved": "12%"}, "Young's modulus": {"bar": "missed, with an error in a change of 21% (23% among films), against a bar of 11% and 64% for predicting no change", "least_change_taken_as_resolved": "26%"}, "refractive index": {"bar": "missed, with an error in a change of 4.1% among films, against a bar of 3.5% and 19% for predicting no change", "least_change_taken_as_resolved": "7%"}, "dielectric constant κ": {"bar": "missed, with an error in a change of 37% (45% among films), against a bar of 15% and 90% for predicting no change", "least_change_taken_as_resolved": "57%"}, "Tauc gap": {"bar": "missed, with an error in a change of 23%, against a bar of 9% and 39% for predicting no change", "least_change_taken_as_resolved": "26%"}, "mean bond length": {"bar": "missed, with an error in a change of 2.7% among films, against a bar of 2% and 22% for predicting no change", "least_change_taken_as_resolved": "4%"}, "mean coordination number": {"bar": "missed, with an error in a change of 13% (15% among films), against a bar of 10% and 69% for predicting no change", "least_change_taken_as_resolved": "17%"}}}, "atoms_in_the_cell": {"Al": 22, "O": 61, "Si": 3, "Ti": 6, "Zr": 5}, "density_g_per_cm3": 3.433, "youngs_modulus_gpa": 133.767, "mean_coordination": 4.889, "mean_bond_length_angstrom": 1.871, "formation_energy_ev_per_atom": -3.27, "bulk_modulus_gpa": 110.32, "shear_modulus_gpa": 51.531, "failures": [], "structure_from_the_learned_potential": {"cubic_cell_side_angstrom": 10.53, "positions_angstrom": {"Al": [[2.655, 9.594, 5.208], [4.949, 8.446, 6.397], [7.144, 7.74, 7.673], [5.992, 1.981, 2.166], [0.027, 2.051, 7.2], [2.218, 6.61, 3.972], [3.457, 1.902, 4.138], [8.015, 9.219, 5.349], [5.62, 10.381, 8.876], [4.367, 4.65, 5.472], [5.417, 10.26, 4.033], [6.944, 5.47, 9.43], [2.939, 9.138, 2.389], [2.449, 4.379, 2.602], [8.234, 0.669, 0.38], [1.07, 6.691, 8.904], [7.573, 4.381, 2.224], [4.163, 6.166, 7.965], [8.701, 0.019, 8.269], [6.749, 6.807, 1.523], [5.895, 9.528, 1.21], [10.033, 3.858, 4.274]], "O": [[5.891, 6.403, 8.297], [7.221, 0.294, 9.327], [2.485, 2.654, 2.922], [8.483, 7.848, 4.323], [10.453, 0.253, 7.657], [2.173, 6.218, 2.182], [5.545, 4.319, 9.763], [9.513, 10.087, 4.532], [1.112, 1.497, 0.552], [6.813, 0.522, 1.515], [2.758, 2.819, 9.507], [4.426, 9.853, 5.463], [2.152, 10.319, 9.047], [7.548, 2.519, 3.074], [7.095, 10.469, 4.447], [2.321, 0.571, 4.378], [5.096, 6.834, 0.935], [2.866, 8.273, 4.015], [10.069, 3.398, 6.126], [8.18, 4.374, 8.517], [8.177, 6.471, 6.808], [8.925, 5.122, 4.997], [0.344, 5.76, 7.606], [2.851, 6.399, 9.246], [6.014, 5.192, 5.381], [10.418, 3.083, 8.841], [4.73, 2.126, 0.695], [7.26, 8.423, 1.044], [0.509, 7.133, 4.015], [0.173, 6.456, 10.435], [5.951, 3.772, 1.838], [4.838, 9.957, 10.407], [9.335, 10.049, 9.985], [7.997, 7.238, 9.215], [9.284, 4.425, 2.563], [8.212, 9.269, 7.138], [1.762, 2.035, 6.962], [1.07, 4.2, 1.077], [4.523, 1.12, 8.378], [7.586, 5.497, 0.626], [4.914, 9.253, 2.663], [4.979, 1.343, 3.464], [10.148, 2.089, 3.806], [0.955, 4.71, 3.675], [3.614, 4.568, 1.135], [1.772, 9.24, 6.611], [2.915, 0.261, 1.753], [4.06, 2.858, 5.468], [3.862, 4.605, 7.214], [3.809, 7.188, 6.595], [8.647, 1.813, 7.795], [7.06, 5.964, 3.044], [1.003, 9.502, 2.701], [5.694, 8.961, 7.899], [0.449, 8.35, 8.725], [2.808, 8.237, 0.898], [8.415, 2.415, 10.474], [3.366, 5.258, 4.167], [9.368, 0.528, 1.917], [9.605, 7.661, 1.862], [6.505, 7.965, 5.725]], "Si": [[8.746, 2.916, 8.999], [1.116, 9.684, 7.999], [4.895, 3.754, 0.567]], "Ti": [[8.609, 1.028, 3.477], [10.045, 8.521, 3.491], [7.384, 6.252, 4.943], [9.376, 5.093, 6.918], [3.372, 6.607, 0.62], [1.132, 3.064, 10.263]], "Zr": [[3.232, 0.787, 10.375], [0.061, 5.83, 1.987], [9.298, 8.078, 10.391], [1.042, 0.988, 2.591], [3.485, 2.59, 7.498]]}}, "structure_relaxed_by_dft": {"cubic_cell_side_angstrom": 10.506, "positions_angstrom": {"Al": [[2.635, 9.56, 5.189], [4.932, 8.434, 6.383], [7.127, 7.726, 7.663], [5.97, 1.976, 2.16], [0.026, 2.047, 7.175], [2.21, 6.58, 3.986], [3.444, 1.896, 4.134], [8.003, 9.203, 5.343], [5.604, 10.359, 8.865], [4.365, 4.632, 5.458], [5.406, 10.236, 4.027], [6.938, 5.468, 9.397], [2.931, 9.102, 2.38], [2.455, 4.375, 2.596], [8.216, 0.662, 0.391], [1.067, 6.67, 8.875], [7.561, 4.367, 2.218], [4.147, 6.163, 7.939], [8.675, 0.021, 8.259], [6.74, 6.793, 1.52], [5.882, 9.494, 1.207], [10.016, 3.852, 4.265]], "O": [[5.874, 6.393, 8.266], [7.203, 0.29, 9.324], [2.477, 2.65, 2.912], [8.453, 7.842, 4.296], [10.418, 0.257, 7.648], [2.167, 6.217, 2.181], [5.545, 4.3, 9.722], [9.507, 10.073, 4.549], [1.1, 1.478, 0.546], [6.789, 0.517, 1.513], [2.748, 2.819, 9.499], [4.405, 9.834, 5.447], [2.146, 10.285, 9.024], [7.531, 2.518, 3.065], [7.082, 10.454, 4.443], [2.311, 0.565, 4.367], [5.093, 6.833, 0.912], [2.86, 8.246, 3.995], [10.033, 3.383, 6.101], [8.168, 4.377, 8.494], [8.164, 6.476, 6.782], [8.909, 5.124, 4.977], [0.364, 5.741, 7.566], [2.84, 6.386, 9.215], [6.01, 5.171, 5.382], [10.388, 3.06, 8.812], [4.714, 2.117, 0.696], [7.26, 8.406, 1.046], [0.505, 7.129, 4.05], [0.172, 6.424, 10.398], [5.938, 3.764, 1.828], [4.82, 9.923, 10.389], [9.328, 10.037, 9.966], [7.979, 7.21, 9.199], [9.272, 4.405, 2.563], [8.197, 9.245, 7.129], [1.759, 2.024, 6.947], [1.075, 4.182, 1.085], [4.516, 1.124, 8.373], [7.577, 5.483, 0.623], [4.909, 9.221, 2.661], [4.961, 1.336, 3.456], [10.132, 2.089, 3.788], [0.965, 4.718, 3.679], [3.605, 4.567, 1.123], [1.747, 9.21, 6.587], [2.912, 0.253, 1.758], [4.062, 2.846, 5.458], [3.84, 4.606, 7.191], [3.782, 7.186, 6.573], [8.601, 1.806, 7.773], [7.038, 5.946, 3.036], [1.006, 9.474, 2.696], [5.681, 8.946, 7.882], [0.434, 8.326, 8.706], [2.791, 8.222, 0.873], [8.407, 2.407, 10.462], [3.382, 5.237, 4.14], [9.334, 0.499, 1.931], [9.606, 7.644, 1.859], [6.485, 7.957, 5.702]], "Si": [[8.713, 2.911, 8.975], [1.102, 9.659, 7.978], [4.885, 3.745, 0.553]], "Ti": [[8.588, 1.029, 3.486], [10.029, 8.507, 3.496], [7.361, 6.252, 4.927], [9.36, 5.1, 6.876], [3.363, 6.593, 0.61], [1.118, 3.05, 10.243]], "Zr": [[3.218, 0.782, 10.355], [0.066, 5.813, 1.977], [9.287, 8.063, 10.366], [1.043, 0.982, 2.582], [3.48, 2.59, 7.486]]}}, "run_times": ["melt and quench on the learned potential PET-MAD-S 1.6 (with VASP's single points, to correct its pressure), 6 runs (97 to 100 atoms): 2,887 to 11,517 s each on 4 vCPUs (AMD EPYC, Intel Xeon).", "r²SCAN+rVV10 relaxation in VASP, 6 runs (97 to 100 atoms): 304 to 870 s each on 16 vCPUs (AMD EPYC, Intel Xeon).", "r²SCAN response to a field in VASP, 4 runs (97 to 100 atoms): 552 to 1,126 s each on 16 vCPUs (AMD EPYC, Intel Xeon).", "r²SCAN+rVV10 force constants in VASP, 4 runs (97 to 100 atoms): 530 to 852 s each on 16 vCPUs (AMD EPYC).", "r²SCAN+rVV10 elastic constants in VASP, 6 runs (97 to 100 atoms): 561 to 1,998 s each on 16 vCPUs (AMD EPYC, Intel Xeon).", "HSE06 levels in VASP, 4 runs (97 to 100 atoms): 110 to 210 s each on 16 vCPUs (AMD EPYC, Intel Xeon).", "r²SCAN optical spectrum in VASP, 4 runs (97 to 100 atoms): 545 to 1,011 s each on 16 vCPUs (AMD EPYC, Intel Xeon)."]}